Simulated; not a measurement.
{"formula": "Y2AgO4", "space_group": "I4/mmm", "property": "optical response and colour of a metal", "method": {"name": "r²SCAN", "program": "our DFT code", "known_error": "In our tests on 21 metals, its reflectance near 633 nm missed the measured one by 4 percentage points in the median, but by 19 to 28 in copper, TiN and AuAl₂, and in an earlier test by 38 in VN."}, "notes": ["The spectrum is that of independent particles, without local fields or spin–orbit coupling. The free electrons' damping isn't calculated, but taken as 0.1 eV. The transitions between bands are smeared by 0.1 eV, and their lifetimes, which would smooth peaks and dips, are left out.", "A reflectance is a flat surface's at normal incidence, and the colour is that of its mirror reflection in daylight. They and ε are means over polarisations. The film is free-standing and has that mean ε, and the sunlight is AM1.5G. The sphere is far smaller than the wavelength, and a value for a range is a mean over photon energy. The dip is the lowest clear local minimum from 390 to 750 nm, and its place is only rough.", "The lowest plasmon is taken as the first energy at which ε₁ rises through zero with an ε₂ under 2, or under 5 if that zero is sharp. The strongest peak of energy loss can lie far higher."], "caution": "The crystal's structure or ground state is in some doubt; see the notes after the results.", "structure": {"cell": {"a": 4.021, "c": 11.5}, "sites": [["Y", "4e", 0, 0, 0.345], ["Ag", "2a", 0, 0, 0], ["O", "4c", 0, 0.5, 0], ["O", "4d", 0, 0.5, 0.25]], "relaxed_in": "r²SCAN", "starting_structure": "a guess, made by putting other elements into a known structure and scaling its cell"}, "values": {"unscreened_plasma_energy_of_free_electrons_eV": 3.7, "least_unscreened_plasma_energy_over_polarisations_eV": 0.01, "polarisation_of_plasmon_and_onset": "across c", "lowest_plasmon_eV": 2.03, "interband_onset_eV": 4.24, "width_of_clear_window_above_plasmon_eV": 2.21, "reflectance_percent": {"450 nm": 8, "550 nm": 5, "633 nm": 35, "650 nm": 44}, "permittivity_at_633_nm": {"ε1": 1.2, "ε2": 0.27}, "dip_in_reflectance": {"wavelength_nm": 550, "reflectance_percent": 5}, "interband_ε2": {"0.5 eV": 0.0, "0.75 eV": 0.0, "1 eV": 0.0, "1.25 eV": 0.0, "1.5 eV": 0.04, "2 eV": 0.1, "3 eV": 0.38, "5 eV": 1.5}, "colour_CIELAB": {"L*": 36, "a*": 39, "b*": 3, "C*": 39}, "sunlight_absorbed_by_an_opaque_piece_percent": 58, "daylight_through_a_10_nm_film_percent": 97, "width_of_hyperbolic_range_eV": 1.65, "absorption_of_a_small_sphere_in_water_um2_per_um3": {"400 to 700 nm": 3.4, "700 to 1350 nm": 33}, "mean_interband_ε2_from_800_to_2500_nm": 0.01}, "ground_state": {"method": "r²SCAN", "program": "our DFT code", "energy_above_hull_meV_per_atom": 121, "magnetic_order": "none"}, "repeats": [{"of": "a metal's optical spectrum", "report": ["Optical spectrum by independent particles, in VASP with r²SCAN, on the structure that r²SCAN relaxed in our DFT code, without local fields or spin–orbit coupling. It takes from our DFT code what the highest bands add to ε₁. The free electrons' damping isn't calculated, but taken as 0.1 eV. VASP smears the transitions by 0.2 eV, against 0.1 in our DFT code, so more of the lowest ones' absorption can show at 0.5 eV.", "The free electrons' plasma energy is 3.45 eV (4.2 across c and 0.0 along c). The plasmon is given for light polarised across c, where the crystal conducts best. With the other transitions, the lowest plasmon lies at 1.90 eV, where that polarisation's ε₁ rises through zero and ε₂, with the free electrons' part, is 0.33. By axis, the lowest plasmons are: 1.90 eV across c and none under 8 eV along c.", "The transitions between bands give a mean ε₂ of 0.00 at 0.5 eV, 0.00 at 1 eV, 0.07 at 2 eV, 0.36 at 3 eV and 1.6 at 5 eV. Up to 8 eV, it has a peak of 5.2 at 6.7 eV. For light polarised across c, their ε₂ first reaches 1 at 4.22 eV. It stays under 1 from the plasmon up to 4.22 eV, which is a clear window of 2.32 eV.", "At 633 nm (1.96 eV) the mean ε is 1.7 + 0.22i, which carries no surface plasmon at this wavelength, so that the quality −ε₁/ε₂ counts as 0, and a flat surface reflects 9%, as a mean over polarisations. By axis it reflects 7% across c and 12% along c, a contrast of 5 points.", "It reflects 9% at 450 nm, 5% at 550 nm and 18% at 650 nm, with a dip to 5% at 588 nm. In daylight that is a lightness L* of 30, with a* = 13 (red is positive and green negative) and b* = −12 (yellow is positive and blue negative), for a chroma of 17.", "An opaque piece absorbs 62% of sunlight (AM1.5G), and a free film 10 nm thick, with its ε averaged over directions, would pass 97% of daylight.", "A sphere of it in water, far smaller than the wavelength, has a cross-section for absorption, in μm² for each μm³, of 2.4 from 400 to 700 nm and 30 from 700 to 1350 nm, as means over photon energy. Between 0.5 and 5 eV its most prominent peak is at 1.46 eV, where it is 176 and ε is −3.5 + 0.59i for the polarisation that absorbs most. The sphere's plasmon needs ε₁ near −3.5 and a small ε₂.", "From 800 to 2500 nm the transitions between bands give a mean ε₂ of 0.01. Within that range their ε₂ is 0.00 at 0.5 eV, 0.00 at 0.75 eV, 0.00 at 1 eV, 0.02 at 1.25 eV and 0.03 at 1.5 eV.", "From 0.3 eV, the lowest energy that is looked at, to 1.84 eV it is hyperbolic: ε₁ is negative for one polarisation and positive for another, and in both larger in size than ε₂. The loss matters least at 1.09 eV, where ε is −10 + 1.4i across c and 4.2 + 0.01i along c. Its upper end is set by the negative ε₁, and just beyond it ε is −0.29 + 0.35i across c.", "These values are from the mean of the spectra on several k-meshes, whose plasma energies are 3.4, 3.4 and 3.5 eV."]}], "notes_on_the_results": {"notes": ["The free electrons' plasma energy is 3.70 eV (4.5 across c and 0.0 along c). The plasmon is given for light polarised across c, where the crystal conducts best. With the transitions between bands, the lowest plasmon lies at 2.03 eV, where that polarisation's ε₁ rises through zero and ε₂, with the free electrons' part, is 0.38. By axis, the lowest plasmons are: 2.03 eV across c and none under 8 eV along c.", "Up to 8 eV, the mean ε₂ of the transitions between bands has a local peak of 5.4 at 6.7 eV. For light polarised across c, the ε₂ of the transitions between bands first reaches 1 at 4.24 eV. It stays under 1 from the plasmon up to 4.24 eV, which is a clear window of 2.21 eV.", "At 633 nm, by axis, ε is −0.37 + 0.38i across c and 4.3 + 0.04i along c. Depending on the polarisation, it reflects 46% across c and 12% along c, a contrast of 33 points by the unrounded values.", "Between 0.5 and 5 eV, a small sphere of it in water absorbs with its most prominent peak at 1.57 eV, where its cross-section for each volume is 194 μm² per μm³ and ε is −3.5 + 0.57i for the polarisation that absorbs most. The sphere's plasmon needs ε₁ near −3.5 and a small ε₂.", "From 0.3 eV, the lowest energy that is looked at, to 1.95 eV the crystal is hyperbolic: ε₁ is negative for one polarisation and positive for another, and in both larger in size than ε₂. The loss matters least at 1.18 eV, where ε is −9.9 + 1.2i across c and 4.2 + 0.00i along c. Its upper end is set by the negative ε₁, and just beyond it ε is −0.36 + 0.38i across c.", "The remaining notes are on the crystal's structure and ground state.", "By the formula's charges, there are holes on its Ag or its anions, which r²SCAN may spread too far. So the real crystal may have moments or a gap, as most other salts with such holes do in our calculations."]}, "run_times": {"this_property": ["Our DFT code, r²SCAN single point with independent-particle optics (7 atoms, 800 k-points, 40 empty bands): 4.7 min on 4 vCPUs (AMD EPYC)."]}}